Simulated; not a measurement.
{"formula": "VWNiIr", "space_group": "Pmmm", "property": "relaxed structure and formation energy", "method": {"name": "r²SCAN", "program": "dft", "known_error": "On alloys and other crystals with few anions or none in our tests, it missed measured formation enthalpies by 0.05 eV per atom and volumes by 1.5% on average. Its competing phases and elements may have used any of our builds. Put on one zero, their energies agreed within 0.13 meV per atom in nine of ten, but about one magnetic run in fifty ended in another state."}, "notes": ["A learned potential took the relaxation's first steps, and DFT finished it. No distortion of lower symmetry was looked for, except any that an order of spins or orbitals brings, so the crystal may be unstable against one.", "The values with spin–orbit coupling rest on a further run, with no atom moved. All the others leave it out.", "The hull is built from a list of measured and predicted phases of these elements, in the same method. Most of those were relaxed by a learned potential and then loosely by DFT, which in a few left the potential's cell as it was.", "In our tests the cohesive energies of 22 transition metals missed by 0.4 eV per atom on average, and a compound carries its elements' errors in proportion.", "The states at the Fermi level are averaged over about 0.1 eV.", "Our list of phases has no other structure of this formula, so none was compared."], "structure": {"cell": {"a": 3.676, "b": 3.77, "c": 3.839}, "sites": [["V", "1a", 0, 0, 0], ["W", "1f", 0.5, 0.5, 0], ["Ni", "1g", 0, 0.5, 0.5], ["Ir", "1d", 0.5, 0, 0.5]], "relaxed_in": "r²SCAN", "before_relaxation": {"source": "a calculated one from the Alexandria database", "space_group": "Pmmm", "cell": {"a": 3.701, "b": 3.803, "c": 3.874}, "sites": [["V", "1a", 0, 0, 0], ["W", "1f", 0.5, 0.5, 0], ["Ni", "1g", 0, 0.5, 0.5], ["Ir", "1d", 0.5, 0, 0.5]]}}, "values": {"formation_energy_eV_per_atom": -0.272, "energy_above_hull_meV_per_atom": 57, "cohesive_energy_eV_per_atom": 6.38, "band_gap_eV": 0.0, "states_at_fermi_level_per_eV_per_atom": 0.53, "unenhanced_sommerfeld_coefficient_mJ_per_K2_per_mol_of_atoms": 1.26, "density_g_per_cm3": 15.16, "volume_Å3_per_atom": 13.3, "magnetic_order": "none", "formation_energy_with_spin_orbit_eV_per_atom": -0.271, "band_gap_with_spin_orbit_eV": 0.0, "states_at_fermi_level_with_spin_orbit_per_eV_per_atom": 0.55, "dimensions_of_bonding": 3, "is_polar": false, "nearest_neighbours_Å": {"Ni–Ir": 2.63, "V–W": 2.63}, "neighbours": {"V": "4 W at 2.63 Å, 4 Ir at 2.66 Å and 4 Ni at 2.69 Å [cuboctahedron]", "W": "4 V at 2.63 Å, 4 Ni at 2.66 Å and 4 Ir at 2.69 Å [cuboctahedron]", "Ni": "4 Ir at 2.63 Å, 4 W at 2.66 Å and 4 V at 2.69 Å [cuboctahedron]", "Ir": "4 Ni at 2.63 Å, 4 V at 2.66 Å and 4 W at 2.69 Å [cuboctahedron]"}, "shortest_distances_of_other_pairs_Å": {"V–V": 3.68, "W–W": 3.68, "Ni–Ni": 3.68, "Ir–Ir": 3.68}, "lowest_mixture_of_other_formulas": [{"formula": "VIr", "space_group": "Cmmm", "share_of_atoms": 0.4, "formation_energy_eV_per_atom": -0.605, "structure_is_from": "the Materials Project"}, {"formula": "WNi2Ir", "space_group": "Pmn2_1", "share_of_atoms": 0.2, "formation_energy_eV_per_atom": -0.214, "structure_is_from": "our own calculations"}, {"formula": "VNi3", "space_group": "I4/mmm", "share_of_atoms": 0.2, "formation_energy_eV_per_atom": -0.223, "structure_is_from": "the Materials Project"}, {"formula": "W", "share_of_atoms": 0.2}], "energy_above_that_mixture_meV_per_atom": 57}, "notes_on_the_results": {"notes": ["The formation energy is relative to bcc V, bcc W, ferromagnetic fcc Ni and fcc Ir.", "No lower state came from starting with parallel or opposed spins."]}, "run_times": {"relaxation_and_ground_state": ["The learned potential PET-OMat, first guess at the structure, which DFT may not use (4 atoms): 8 s on 4 vCPUs (Intel Xeon).", "r²SCAN single point, 12 runs: from 6 s (4 atoms, 588 k-points, light settings) to 19 s (8 atoms, 7×7×7 k-mesh, spin-polarised, light settings) on 4 vCPUs (AMD EPYC), summing to 2.2 min.", "r²SCAN relaxation (4 atoms, 686 k-points, 5 steps): 12 s on 4 vCPUs (AMD EPYC).", "r²SCAN relaxation (4 atoms, 4,004 k-points, 6 steps): 22 s on 16 vCPUs (AMD EPYC).", "r²SCAN single point with band energies (4 atoms, 810 k-points, bands at 615 k-points): 14 s on 4 vCPUs (AMD EPYC).", "r²SCAN single point with density of states (4 atoms, 2,662 k-points): 22 s on 4 vCPUs (AMD EPYC).", "r²SCAN+SOC single point with density of states (4 atoms, 2,662 k-points): 20 s on 16 vCPUs (AMD EPYC).", "Together these used 24 vCPU-minutes."]}}